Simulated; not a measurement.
{"step": "CH3C(CH2)OH* → CH3C(CH)OH* + H*", "face": "NiSi(111)", "about": "Part of a network of reactions for the thermal atomic layer deposition of NiSi on itself. The slab was cut from the crystal at rev-vdW-DF2's lattice (a = 5.156, b = 3.364, c = 5.600 Å), and is 8.2 Å thick, with its lowest 57% of atoms held and Ni and Si outermost. In rev-vdW-DF2 it had the lowest surface energy, by only 1 to 3%, of 39 endings of 9 low-index faces that aren't polar, each in its smallest cell, at chemical potentials midway between those of the film's equilibria with its two neighbouring solids. In rev-vdW-DF2's tests of this slab with Cl, CO and an adatom, a finer k-mesh than the energies' moved an energy of adsorption by up to 0.01 eV (0.8%), a wider cell (where the site was the same) by 0.009 eV (0.7%), and more held layers by 0.03 eV (2.3%), where the percentages are of those energies' mean size.", "method": "Plane-wave PAW DFT in our DFT code. rev-vdW-DF2 made the structures and vibrations, from starts that learned potentials proposed, and r²SCAN+rVV10, optB88-vdW and RPBE are single points on those structures. optB88-vdW is close kin to rev-vdW-DF2, so their agreement shows little, and RPBE has no dispersion, so it binds large fragments too weakly. A star marks what is adsorbed. Each fragment is alone in its cell on a clean face, where a film that grows is crowded and rough. Energies are electronic, with no zero-point energy unless they say so. The slab is Ni42Si48, with its lowest 51 atoms held, in a cell of 1.16 nm² by 25 Å, with a dipole correction. Its k-mesh is 2×2 shifted for structures and 3×3 shifted for energies, which are extrapolated from a Gaussian smearing of 0.2 eV. Each energy had a search for lower electronic states. rev-vdW-DF2's also tested for a magnet, and the other methods have spin only where it found one. Wavenumbers are with the slab held still, so by the reduced mass the stretch of a bond to one of its atoms is too low, by up to about half where that atom is much the lighter. Reactants and products are each at their lowest found, and apart, from runs that aren't among those timed here. Free molecules and solids were relaxed in rev-vdW-DF2 too, in cells and meshes of their own, and each method has one cutoff for them and the slab. Atoms count as bonded within 1.22 times the sum of their covalent radii plus 0.1 Å, and hollows of different stacking aren't told apart.", "search": "The learned potential PET-MAD began 18 scans and 40 guesses with the bonds half made, and refined the lowest, which it also tried at 24 other places. Another learned potential climbed from 32 copies of the lowest tops. DFT tried 4 of the lowest paths, and a lower one may exist. Moves between sites and conformers are taken to be faster than the step. One calculator jumped between all these structures, which is the likely cause of any warning on its trajectory's energy.", "known_errors": ["Against 15 barriers of small molecules on Ru, Rh, Ir and NiAl, derived from measurements (three are those of functionals that match molecular beams, one of them RPBE), the mean absolute error was 0.41 eV (46% of the mean size) in rev-vdW-DF2, 0.50 (55%) in r²SCAN+rVV10, 0.35 (39%) in optB88-vdW and 0.16 (18%) in RPBE. On average rev-vdW-DF2 put the 7 from the gas 0.56 eV (77%) too low, the 5 splittings on the surface 0.29 eV (31%) too low and the 3 recombinations 0.28 eV (22%) too high. In rev-vdW-DF2, 29 differences between them of over 0.2 eV (0.87 on average) were 58% off, and 86% had the right sign. So rev-vdW-DF2 missed our pass mark (0.2 eV and 25%, with differences under 50% off and 85% right in sign). RPBE met it. Trends between faces are barely tested. No measured case had a halogen, a precursor or a large ligand, or was on Mo or a silicide.", "A random 162 steps were searched again on PET-MAD alone, about three times as hard and from another seed. In rev-vdW-DF2 its top was over 0.1 eV lower (about 14% of a typical barrier) in 24, and that much higher in 11. Only 10 of the lower ones were converged saddles that lead to the products, and those were at most 0.5 eV lower.", "As a test of the program alone, VASP made r²SCAN+rVV10 single points on the same structures for 1099 steps of smaller fragments without spin. Its barriers differed from our DFT code's by a mean 0.004 eV (0.6% of their mean size), and by at most 0.03."], "outcome": "The top is a saddle that was converged on DFT's forces, with a negative curvature along its mode. DFT relaxations from its two sides gave the structures before and after it. Those could stop at 0.05 eV/Å, so either may be a shelf and no true minimum.", "top_above_the_reactants_eV": {"rev-vdW-DF2": 1.43, "r²SCAN+rVV10": 1.63, "optB88-vdW": 1.44, "RPBE": 1.06, "range": "0.57 eV, 41% of their mean size (0.20 eV without RPBE)"}, "top_above_the_free_molecule_eV": {"rev-vdW-DF2": -0.32, "r²SCAN+rVV10": -0.46, "optB88-vdW": -0.31, "RPBE": 0.38, "range": "0.84 eV, 229% of their mean size (0.15 eV without RPBE)", "signs": "differ, but only by RPBE's"}, "reaction_energy_eV": {"rev-vdW-DF2": 0.01, "r²SCAN+rVV10": -0.05, "optB88-vdW": 0.01, "RPBE": -0.05, "range": "0.06 eV, of values near zero (0.06 eV without RPBE)", "signs": "too near zero to tell"}, "rates": {"about": "By transition-state theory, at kT/h over the highest in free energy of the top and the two sides, with no tunnelling, diffusion or count of equivalent paths. Where two fragments meet, a constant is per site, and is to be multiplied by both coverages. The adsorbate's atoms vibrate harmonically on a rigid slab, with imaginary modes and those under 50 cm⁻¹ raised to that, which understates the entropy of what is loosely bound.", "°C": [200, 300, 400], "forward": {"rev-vdW-DF2_zero_point_change_to_the_top_eV": -0.17, "rev-vdW-DF2_prefactor_over_the_top_at_300_°C_per_s": "2.8e+14", "log10_rate_constant_per_s": {"rev-vdW-DF2": [0.8, 3.3, 5.0], "r²SCAN+rVV10": [-1.2, 1.6, 3.6], "optB88-vdW": [0.7, 3.2, 5.0], "RPBE": [4.9, 6.6, 7.9], "range": [6.1, 5.0, 4.3], "range_without_RPBE": [2.0, 1.7, 1.4]}}, "backward": {"rev-vdW-DF2_zero_point_change_to_the_top_eV": -0.06, "rev-vdW-DF2_prefactor_over_the_top_at_300_°C_per_s": "1.7e+14", "log10_rate_constant_per_s": {"rev-vdW-DF2": [-0.4, 2.2, 4.1], "r²SCAN+rVV10": [-3.1, 0.0, 2.2], "optB88-vdW": [-0.5, 2.1, 4.0], "RPBE": [3.0, 5.0, 6.5], "range": [6.1, 5.0, 4.3], "range_without_RPBE": [2.7, 2.2, 1.9]}}, "from_the_gas": {"about": "Of an ideal gas that is trapped at every collision, and then either leaves or takes this step, on 15 sites a nm².", "collisions_per_site_and_s_at_10_Pa": [11000.0, 9600.0, 8900.0], "log10_chance_per_collision": {"rev-vdW-DF2": [-0.2, -0.5, -0.9], "r²SCAN+rVV10": [0.0, -0.1, -0.2], "optB88-vdW": [-0.2, -0.6, -0.9], "RPBE": [-7.1, -6.5, -6.0], "range": [7.1, 6.4, 5.8], "range_without_RPBE": [0.2, 0.5, 0.7]}}}, "in_rev-vdW-DF2": {"apart": {"CH3C(CH2)OH*": "C to 1 Si (×2); O to 1 Si", "CH3C(CH)OH*": "C to 2 Si; C to 1 Si", "H*": "H to 1 Si"}, "along_the_path": {"before": {"eV_against_the_top_on_the_structures_mesh": -0.76, "parting_C1–H3_Å": 1.1, "bonded": "C to 1 Si"}, "top": {"eV_against_the_top_on_the_structures_mesh": 0.0, "parting_C1–H3_Å": 1.49, "bonded": "C to 1 Si; H to 1 Si"}, "after": {"eV_against_the_top_on_the_structures_mesh": -0.42, "parting_C1–H3_Å": 2.6, "bonded": "C to 1 Si; H to 1 Si"}}, "at_the_top": {"bonds_to_the_slab_Å": {"C1–Si(s)": [1.92], "H3–Si(s)": [1.74]}, "own_bonds_Å": {"C1–C4": 1.38, "C4–C5": 1.48, "C4–O9": 1.36}, "bader_charge_e": -0.62, "bader_charges_e": {"C1": -0.66, "C4": 0.53, "C5": 0.02, "O9": -1.06}, "work_function_eV": {"clean": 4.92, "with_it": 4.28}, "largest_move_of_a_slab_atom_Å": 0.16, "wavenumbers_cm-1": "955i 48 57 70 146 181 263 337 452 475 542 652 728 869 935 982 1011 1081 1155 1179 1334 1363 1397 1407 1520 2912 2949 2965 3007 3616", "structure_Å": "C1 0.00 0.00 1.73; H2 -0.43 1.01 1.85; H3 -1.24 -0.60 1.17; C4 0.37 -0.59 2.93; C5 1.07 -1.89 3.10; H6 0.34 -2.69 3.32; H7 1.77 -1.83 3.95; H8 1.61 -2.18 2.19; O9 0.03 -0.05 4.12; H10 -0.45 0.79 3.97; Si(s) 0.85 -0.19 0.03; Si(s) -2.28 -1.02 -0.16"}}, "notes": ["No barrier was sought between the gas and its adsorbed state."], "run_times": ["a search for a fragment's poses with the learned potential PET-MAD (100 atoms): 673 s on 16 vCPUs (AMD EPYC).", "a search for a step's saddles with the learned potential PET-MAD (100 atoms): 1,636 s on 16 vCPUs (AMD EPYC).", "rev-vdW-DF2 search for a saddle and its ends in our DFT code, with the learned potential PET-MAD choosing the steps, 2 runs (100 atoms): 474 to 1,551 s each on 16 vCPUs (AMD EPYC).", "rev-vdW-DF2 relaxation of a slab in our DFT code (90 atoms): 40 s on 16 vCPUs (AMD EPYC).", "rev-vdW-DF2 single point on a slab in our DFT code, with a search for lower electronic states, 3 runs (90 to 100 atoms): 27 to 266 s each on 16 vCPUs (AMD EPYC).", "r²SCAN+rVV10 single point on a slab in our DFT code, with a search for lower electronic states, 2 runs (90 to 100 atoms): 126 to 435 s each on 16 vCPUs (AMD EPYC).", "optB88-vdW single point on a slab in our DFT code, with a search for lower electronic states, 2 runs (90 to 100 atoms): 44 to 75 s each on 16 vCPUs (AMD EPYC).", "RPBE single point on a slab in our DFT code, with a search for lower electronic states, 2 runs (90 to 100 atoms): 29 to 50 s each on 16 vCPUs (AMD EPYC).", "searches for saddles and their ends with a learned potential, and not DFT (100 atoms): 21 s on one shared H100.", "rev-vdW-DF2 force constants of an adsorbate by finite differences in our DFT code, 2 runs (100 atoms): 636 to 979 s each on 16 vCPUs (AMD EPYC, Intel Xeon)."]}